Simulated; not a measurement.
{"formula": "BaYFe4O7", "space_group": "C2", "property": "infrared spectrum", "method": {"name": "r²SCAN+U (U = 2.5 eV on Fe), from the harmonic vibrations at Γ and the Born charges, with those charges from Berry phases, and with the electronic permittivity in HSE06", "program": "dft", "known_error": "In our tests of r²SCAN on 200 measured infrared and Raman lines of 41 crystals, half of the frequencies were within 1.6% and nine in ten within 7%, soft ones worst, but no intensity was compared with a measurement; none of those tests was on a magnet."}, "notes": ["In our tests HSE06's electronic permittivity was 5% below the measured one in MnO, and 7 to 25% below PBEsol+U's in four oxides.", "By symmetry, the optical modes are 16A + 20B, seen in both Raman and infrared spectra.", "Only a few kinds of bond are examined in naming a mode's motion, so it may also stretch others.", "The lines are at their harmonic, transverse frequencies, and a negative one is imaginary. Stability away from Γ wasn't calculated. Intensities are areas, averaged over directions and for a mole of the formula as it's written. A relative one has the largest as 100. Brackets give the direction of the field that is absorbed. Only the main shares of the kinetic energy are given.", "The remaining notes are on the crystal's structure and ground state.", "In our tests on oxides, the gap in r²SCAN with a U missed measured ones by 0.5 eV on average, and was about as often too wide as too narrow.", "r²SCAN+U can choose the wrong magnetic order, or give one to a crystal that really has none.", "With a U, an order of the d orbitals can distort a crystal far more than it really does."], "caution": "Some of these results are doubtful; see the notes after them.", "structure": {"cell": {"a": 8.54, "b": 9.407, "c": 6.028, "beta": 132.32}, "sites": [["Ba", "2a", 0, 0, 0], ["Y", "2b", 0, 0.2525, 0.5], ["Fe", "4c", 0.0235, 0.6464, 0.7466], ["Fe", "4c", 0.2449, 0.3888, 0.2599], ["O", "2a", 0, 0.5218, 0], ["O", "2b", 0, 0.0151, 0.5], ["O", "2b", 0, 0.4977, 0.5], ["O", "4c", 0.1965, 0.7781, 0.4074], ["O", "4c", 0.2011, 0.2292, 0.0033]], "relaxed_in": "r²SCAN+U (U = 2.5 eV on Fe)", "starting_structure": "a calculated one from the Materials Project"}, "values": {"infrared_active_lines": 36, "strongest_line_cm-1": null, "as_calculated_for_the_unstable_structure": {"strongest_line_cm-1": null, "its_intensity_km_per_mol": null, "total_intensity_km_per_mol": 12079, "highest_polar_longitudinal_frequency_cm-1": 656, "lines": [{"frequency_cm-1": -118, "symmetry": "B (⊥ b)", "relative_intensity": 100, "raman_active": true, "kinetic_energy": "Fe 66%, O 33%"}, {"frequency_cm-1": 18, "symmetry": "B (⊥ b)", "relative_intensity": 7, "raman_active": true, "kinetic_energy": "O 48%, Fe 26%, Ba 24%"}, {"frequency_cm-1": 79, "symmetry": "B (⊥ b)", "relative_intensity": 35, "raman_active": true, "kinetic_energy": "Ba 49%, O 37%"}, {"frequency_cm-1": 83, "symmetry": "B (⊥ b)", "relative_intensity": 6, "raman_active": true, "kinetic_energy": "Fe 59%, Ba 31%"}, {"frequency_cm-1": 103, "symmetry": "A (∥ b)", "relative_intensity": 4, "raman_active": true, "kinetic_energy": "Ba 58%, Fe 34%"}, {"frequency_cm-1": 107, "symmetry": "B (⊥ b)", "relative_intensity": 5, "raman_active": true, "kinetic_energy": "Fe 55%, O 28%"}, {"frequency_cm-1": 113, "symmetry": "A (∥ b)", "relative_intensity": 0, "raman_active": true, "kinetic_energy": "Fe 84%"}, {"frequency_cm-1": 121, "symmetry": "B (⊥ b)", "relative_intensity": 1, "raman_active": true, "kinetic_energy": "Fe 55%, Y 20%, O 19%"}, {"frequency_cm-1": 139, "symmetry": "A (∥ b)", "relative_intensity": 0, "raman_active": true, "kinetic_energy": "Fe 44%, Y 32%"}, {"frequency_cm-1": 160, "symmetry": "B (⊥ b)", "relative_intensity": 5, "raman_active": true, "kinetic_energy": "O 42%, Y 30%, Fe 17%"}, {"frequency_cm-1": 162, "symmetry": "B (⊥ b)", "relative_intensity": 4, "raman_active": true, "kinetic_energy": "O 56%, Fe 31%"}, {"frequency_cm-1": 190, "symmetry": "B (⊥ b)", "relative_intensity": 12, "raman_active": true, "kinetic_energy": "O 38%, Y 34%, Fe 25%"}, {"frequency_cm-1": 201, "symmetry": "A (∥ b)", "relative_intensity": 2, "raman_active": true, "kinetic_energy": "Fe 73%, O 26%"}, {"frequency_cm-1": 205, "symmetry": "A (∥ b)", "relative_intensity": 7, "raman_active": true, "kinetic_energy": "Fe 66%, O 33%"}, {"frequency_cm-1": 223, "symmetry": "B (⊥ b)", "relative_intensity": 51, "raman_active": true, "kinetic_energy": "O 58%, Y 27%"}, {"frequency_cm-1": 237, "symmetry": "A (∥ b)", "relative_intensity": 8, "raman_active": true, "kinetic_energy": "Fe 42%, Y 30%, O 28%"}, {"frequency_cm-1": 256, "symmetry": "A (∥ b)", "relative_intensity": 16, "raman_active": true, "kinetic_energy": "Fe 43%, O 38%, Y 19%"}, {"frequency_cm-1": 256, "symmetry": "B (⊥ b)", "relative_intensity": 86, "raman_active": true, "kinetic_energy": "O 66%, Y 25%"}, {"frequency_cm-1": 293, "symmetry": "B (⊥ b)", "relative_intensity": 13, "raman_active": true, "kinetic_energy": "O 62%, Fe 26%"}, {"frequency_cm-1": 293, "symmetry": "A (∥ b)", "relative_intensity": 4, "raman_active": true, "kinetic_energy": "Fe 68%, O 32%"}, {"frequency_cm-1": 298, "symmetry": "B (⊥ b)", "relative_intensity": 78, "raman_active": true, "kinetic_energy": "O 53%, Fe 36%"}, {"frequency_cm-1": 309, "symmetry": "A (∥ b)", "relative_intensity": 25, "raman_active": true, "kinetic_energy": "O 68%, Fe 31%"}, {"frequency_cm-1": 372, "symmetry": "B (⊥ b)", "relative_intensity": 95, "raman_active": true, "kinetic_energy": "O 86%", "motion": "stretches Fe–O"}, {"frequency_cm-1": 391, "symmetry": "B (⊥ b)", "relative_intensity": 3, "raman_active": true, "kinetic_energy": "O 88%", "motion": "stretches Fe–O"}, {"frequency_cm-1": 407, "symmetry": "A (∥ b)", "relative_intensity": 0, "raman_active": true, "kinetic_energy": "O 93%", "motion": "stretches Fe–O"}, {"frequency_cm-1": 409, "symmetry": "B (⊥ b)", "relative_intensity": 8, "raman_active": true, "kinetic_energy": "O 91%", "motion": "stretches Fe–O"}, {"frequency_cm-1": 430, "symmetry": "A (∥ b)", "relative_intensity": 88, "raman_active": true, "kinetic_energy": "O 83%, Fe 17%", "motion": "stretches Fe–O"}, {"frequency_cm-1": 446, "symmetry": "B (⊥ b)", "relative_intensity": 0, "raman_active": true, "kinetic_energy": "O 86%", "motion": "stretches Fe–O"}, {"frequency_cm-1": 454, "symmetry": "A (∥ b)", "relative_intensity": 6, "raman_active": true, "kinetic_energy": "O 92%", "motion": "stretches Fe–O"}, {"frequency_cm-1": 505, "symmetry": "B (⊥ b)", "relative_intensity": 47, "raman_active": true, "kinetic_energy": "O 88%", "motion": "stretches Fe–O"}, {"frequency_cm-1": 515, "symmetry": "B (⊥ b)", "relative_intensity": 34, "raman_active": true, "kinetic_energy": "O 83%, Fe 17%", "motion": "stretches Fe–O"}, {"frequency_cm-1": 530, "symmetry": "A (∥ b)", "relative_intensity": 4, "raman_active": true, "kinetic_energy": "O 83%, Fe 17%", "motion": "stretches Fe–O"}, {"frequency_cm-1": 535, "symmetry": "A (∥ b)", "relative_intensity": 51, "raman_active": true, "kinetic_energy": "O 82%, Fe 18%", "motion": "stretches Fe–O"}, {"frequency_cm-1": 567, "symmetry": "A (∥ b)", "relative_intensity": 7, "raman_active": true, "kinetic_energy": "O 93%", "motion": "stretches Fe–O"}, {"frequency_cm-1": 569, "symmetry": "B (⊥ b)", "relative_intensity": 38, "raman_active": true, "kinetic_energy": "O 89%", "motion": "stretches Fe–O"}, {"frequency_cm-1": 640, "symmetry": "A (∥ b)", "relative_intensity": 0, "raman_active": true, "kinetic_energy": "O 99%", "motion": "stretches Fe–O"}]}}, "ground_state": {"method": "r²SCAN+U", "program": "dft", "energy_above_hull_meV_per_atom": 48, "magnetic_order": "antiferromagnetic"}, "notes_on_the_results": {"notes": ["The mode at 118i cm⁻¹ would give the strongest line if its frequency were real. The second strongest line, at 372 cm⁻¹, is 95% as strong as the strongest, so a small error could make them change places. No line or strength counts as a value, since the structure is unstable.", "The Born charges, as means over directions and each element's atoms, are 2.77 for Ba, 4.75 for Y, 2.24 for Fe and −2.35 for O. A line's dipole needn't follow from the mean Born charges, since their principal values run from 0.81 to 4.11 for Fe and from −5.62 to 0.94 for O.", "An imaginary frequency means that in r²SCAN+U the crystal would distort along that vibration. Moving the atoms along the vibration at 118i cm⁻¹ would lower the space group to P1.", "The remaining notes are on the crystal's structure and ground state.", "The crystal's relaxation began in space group I-4 with 13 atoms in the primitive cell, and didn't keep that symmetry.", "The lowest calculated mixture of competing phases rests on the fitted energy of Fe, with which that metal's compounds are usually off by 0.1 eV for each of its atoms, and seldom by over 0.3. Alloys and other metal-rich compounds of Fe are left out in r²SCAN+U, and one of them might lower the mixture."]}, "run_times": {"this_property": ["r²SCAN+U finite-difference Γ-point phonons with their ground state (26 atoms, 72 k-points, spin-polarised): 55 min on 16 vCPUs (AMD EPYC).", "r²SCAN+U single point with Berry-phase polarisation, 40 runs (26 atoms, 180 k-points, spin-polarised): 7.9 to 13 min each on 16 vCPUs (AMD EPYC), summing to 7.1 h.", "HSE06 single point (26 atoms, 30 k-points, spin-polarised): 27 min on 16 vCPUs (AMD EPYC).", "HSE06 DFPT permittivity and Born charges with their ground state (26 atoms, 30 k-points, further k-points of its own for the field's response, spin-polarised): 13 min on 32 vCPUs (AMD EPYC).", "Together these used 143 vCPU-hours."]}}